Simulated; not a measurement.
{"formula": "Y3Mg3Pt2Cu", "space_group": "P-62m", "property": "Bader charges", "method": {"name": "r²SCAN, with Bader's analysis of the density", "program": "our DFT code", "known_error": "In our tests on over 100 crystals, our DFT code's and VASP's mean charges of an element differed by 0.01 e in the median, and by about 0.3 e at most, in perchlorates, where our DFT code's match a calculation with all the electrons."}, "notes": ["A Bader charge is not an oxidation state: in a salt it's usually smaller, and in an alloy it also counts how the atoms share the space.", "Our own script averages the atoms' charges, and gives any maximum of the density on a bond between two like atoms of a non-metal or metalloid to those atoms.", "Electrons between the atoms, as in an electride, count as an atom's unless the density has a maximum there.", "The values leave out spin–orbit coupling."], "values": {"mean_charges_e": {"Y": 1.62, "Mg": 1.35, "Pt": -2.92, "Cu": -3.05}, "mean_basin_volumes_Å3": {"Y": 16.7, "Mg": 8.0, "Pt": 38.7, "Cu": 39.1}}, "structure": {"cell": {"a": 7.457, "c": 3.956}, "sites": [["Y", "3f", 0.4161, 0, 0], ["Mg", "3g", 0.7569, 0, 0.5], ["Pt", "2d", "1/3", "2/3", 0.5], ["Cu", "1a", 0, 0, 0]], "relaxed_in": "r²SCAN", "starting_structure": "a calculated one from the Open Quantum Materials Database"}, "ground_state": {"method": "r²SCAN", "program": "our DFT code", "energy_above_hull_meV_per_atom": 0, "magnetic_order": "none"}, "run_times": {"this_property": ["Our DFT code, r²SCAN single point with Bader charges (9 atoms, 588 k-points): 19 s on 4 vCPUs (AMD EPYC)."]}}